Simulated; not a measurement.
{"formula": "HfMn2", "space_group": "P6_3/mmc", "property": "relaxed structure and ground state", "method": {"name": "revPBE+D3", "program": "dft", "in_general": "The crystal is relaxed with density functional theory in a plane-wave PAW code, using revPBE+D3, with spin. That is revPBE, a GGA functional, with the D3(BJ) correction for dispersion forces. DFT starts from a learned potential's guess (PET-MAD or PET-OMat) where that lies near the starting structure, and from the starting structure too where the guess goes far. A few collinear magnetic orders are tried wherever a moment survives, and the relaxation keeps the starting symmetry unless such an order lowers it. All this is at 0 K, for perfectly ordered crystals, without zero-point energy, spin–orbit coupling or a Hubbard U."}, "values": {"volume_Å3_per_atom": 13.71, "density_g_per_cm3": 11.64, "formation_energy_eV_per_atom": -0.295, "band_gap_eV": 0.0, "magnetic_order": "ferromagnetic", "net_spin_moment_μB_per_formula_unit": 1.08, "largest_atomic_spin_moment_μB": 1.03}, "structure": {"cell": {"a": 4.853, "c": 8.067}, "sites": [["Hf", "4f", "1/3", "2/3", 0.0635], ["Mn", "2a", 0, 0, 0], ["Mn", "6h", 0.8293, 0.6586, 0.25]], "relaxed_in": "revPBE+D3", "starting_structure": "a measured one from the Crystallography Open Database", "before_relaxation": {"space_group": "P6_3/mmc", "cell": {"a": 4.995, "c": 8.213}, "sites": [["Hf", "4f", "1/3", "2/3", 0.063], ["Mn", "2a", 0, 0, 0], ["Mn", "6h", 0.833, 0.666, 0.25]]}}, "measured": ["Measured at an unlisted temperature: a = 4.995 Å and c = 8.213 Å (Wernick and Haszko, Journal of Physics and Chemistry of Solids 18, 207, 1961; COD 1523075). The relaxed volume is 7.3% smaller. In the measured cell, the relaxed fractional coordinates put every atom within 0.04 Å of its measured place."], "notes_on_the_results": {"notes": ["Relaxed HfMn₂: space group P6_3/mmc, 12 atoms in the primitive cell, 13.71 Å³ per atom, 11.64 g/cm³", "Neighbours: Hf has 12 Mn (3 at 2.85, 6 at 2.86 and 3 at 2.87 Å) and 4 Hf (3 at 2.98 and 1 at 3.01 Å). Mn1 has 6 Mn at 2.47 Å and 6 Hf at 2.85 Å [icosahedron]. Mn2 has 6 Mn (2 at 2.37, 2 at 2.47 and 2 at 2.48 Å) and 6 Hf (4 at 2.86 and 2 at 2.87 Å) [icosahedron].", "Formation energy: −0.295 eV per atom, from hcp Hf (space group P6_3/mmc) and antiferromagnetic γ-Mn (space group I4/mmm, not its usual form).", "Magnetism: ferromagnetic, with a net moment of 1.08 μB per formula unit (μ₀M = 0.305 T). The moments within atomic spheres, whose radii are about 0.4 of each atom's shortest bond and so grow with it, are Hf −0.10, Mn1 1.03, Mn2 0.47 μB.", "This is the lowest state found from 30 collinear starts. On the structure relaxed from parallel spins, rougher runs with fewer k-points give the states these energies in meV per magnetic atom, by the share of pairs that are opposed: parallel, 0; all of Mn1–Mn1 at 4.03 Å and 2/3 at 4.85 Å (1.2 μB on only 1/4 of the Mn), +13.4; all of Mn1–Mn1 at 4.03 Å and none at 4.85 Å (0.7 μB on only 1/4 of the Mn), +28. With each relaxed and with the full k-points, the best other state lies 6.6 meV per magnetic atom higher. The list leaves out further states, from +28 up. The atoms that count as magnetic here are 1/4 of the Mn.", "Band gap (revPBE+D3): none, so it is a metal. The density of states at the Fermi level, averaged over about 0.1 eV, is 1.20 per eV per atom. Its spin polarisation is 34%, in favour of the majority spin."]}, "run_times": {"this_calculation": ["revPBE+D3 single point, 12 runs (12 atoms): from 7 s (75 k-points, spin-polarised) to 5.0 min (320 k-points, spin-polarised, light settings) on 4 vCPUs, summing to 17 min.", "revPBE+D3 single point, 7 runs (spin-polarised): from 13 s (24 atoms, 120 k-points, light settings) to 88 s (24 atoms, 300 k-points) on 16 vCPUs, summing to 5.4 min.", "revPBE+D3 relaxation, 3 runs (spin-polarised): from 11 s (12 atoms, 320 k-points, 6 steps) to 2.0 min (24 atoms, 128 k-points, 6 steps) on 16 vCPUs, summing to 2.4 min.", "revPBE+D3 single point, 12 runs (12 atoms, 320 k-points, spin-polarised, light settings): 55 s to 9.4 min each on 4 vCPUs, summing to 51 min.", "revPBE+D3 single point, 8 runs (spin-polarised, light settings): from 81 s (12 atoms, 320 k-points) to 6.6 min (24 atoms, 160 k-points) on 16 vCPUs, summing to 22 min.", "revPBE+D3 single point, 3 runs (12 atoms, 320 k-points, spin-polarised, light settings): 69 s to 2.5 min each on 32 vCPUs, summing to 5.9 min.", "revPBE+D3 relaxation (12 atoms, 320 k-points, spin-polarised, 9 steps): 2.6 min on 16 vCPUs (AMD EPYC).", "revPBE+D3 single point with band energies (12 atoms, 600 k-points, bands at 128 k-points, spin-polarised): 22 s on 16 vCPUs (AMD EPYC).", "s-dftd3, D3 dispersion energies at several volumes (12 atoms): 1 s on 4 vCPUs (AMD EPYC).", "Together these used 16 vCPU-hours."]}}